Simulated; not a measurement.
{"formula": "VO(PO4)", "space_group": "P4/n", "property": "Seebeck coefficient against doping and temperature", "of": {"carriers": "holes"}, "method": {"name": "Boltzmann equation at a constant relaxation time, on r²SCAN's bands with spin–orbit coupling and without rVV10", "program": "The DFT code and BoltzTraP2 26.3.1", "known_error": "In our only tests with gaps over 1 eV in r²SCAN, on three oxides and TiCoSb, whose gaps reach 2.2 eV, it fell short of all 14 measured coefficients, typically by a third."}, "notes": ["BoltzTraP2 interpolated the bands from 133 k-points that symmetry leaves distinct, and misses further points near the edges by about 2 meV.", "Each mass is that of one parabolic band with as many holes and the same conductivity or Seebeck coefficient.", "The values without an axis are for grains of all orientations side by side.", "While one sign of carrier conducts, the coefficient depends on how the relaxation time changes with energy, and not on its length. The second set of values has scattering in proportion to the density of states, which in doped crystals missed measurements by more, nearly always falling short, and sometimes had the wrong sign.", "Doping only moves the Fermi level in the static crystal's bands, which is crude at 10²¹ per cm³. Phonon drag and polarons are left out, and whether the crystal can be so doped or so heated isn't calculated.", "The remaining notes are on the crystal's structure and ground state.", "In our tests on thirteen oxides of pentavalent V, the gap in r²SCAN was from 13% narrower than the measured one to 30% wider, and more often wider."], "caution": "Some of these results are doubtful; see the notes after them.", "structure": {"origin_choice": 2, "cell": {"a": 6.006, "c": 4.243}, "sites": [["V", "2c", 0.25, 0.25, 0.2957], ["P", "2a", 0.25, 0.75, 0], ["O", "2c", 0.25, 0.25, 0.667], ["O", "8g", 0.05, 0.6961, 0.7903]], "relaxed_in": "r²SCAN+rVV10", "starting_structure": "a calculated one from the Materials Project"}, "values": {"net_doping_per_cm3": [1e+18, 1e+19, 1e+20, 1e+21], "seebeck_coefficient_microvolt_per_K": {"300 K": [852, 653, 455, 256], "600 K": [891, 693, 494, 295], "900 K": [914, 715, 517, 318]}, "seebeck_coefficient_with_scattering_by_density_of_states_microvolt_per_K": {"300 K": [856, 658, 460, 268], "600 K": [911, 712, 514, 315], "900 K": [930, 732, 533, 334]}, "seebeck_coefficient_by_axis_microvolt_per_K": {"a": {"300 K": [854, 656, 457, 258], "600 K": [892, 694, 495, 295], "900 K": [916, 717, 519, 320]}, "c": {"300 K": [848, 650, 452, 253], "600 K": [890, 692, 493, 294], "900 K": [912, 713, 515, 315]}}, "conductivity_over_relaxation_time_1e18_per_ohm_m_s": {"300 K": [0.0036, 0.036, 0.36, 3.6], "600 K": [0.0032, 0.032, 0.32, 3.2], "900 K": [0.0029, 0.029, 0.29, 2.9]}, "conductivity_over_relaxation_time_by_axis_1e18_per_ohm_m_s": {"a": {"300 K": [0.0029, 0.029, 0.29, 2.9], "600 K": [0.0026, 0.026, 0.26, 2.6], "900 K": [0.0024, 0.024, 0.24, 2.4]}, "c": {"300 K": [0.005, 0.05, 0.5, 4.9], "600 K": [0.0044, 0.044, 0.44, 4.3], "900 K": [0.004, 0.04, 0.4, 3.9]}}, "fermi_level_below_the_valence_band_top_eV": {"300 K": [-0.2, -0.14, -0.08, -0.02], "600 K": [-0.44, -0.32, -0.2, -0.08], "900 K": [-0.69, -0.51, -0.33, -0.15]}, "conductivity_mass_in_electron_masses": {"300 K": [7.8, 7.8, 7.8, 7.9], "600 K": [8.8, 8.8, 8.8, 8.8], "900 K": [9.6, 9.6, 9.6, 9.7]}, "seebeck_mass_in_electron_masses": {"300 K": [16, 16, 16, 15], "600 K": [11, 11, 11, 11], "900 K": [8.6, 8.6, 8.6, 8.4]}, "highest_power_factor_over_relaxation_time_1e10_W_per_m_K2_s": {"300 K": 23, "600 K": 28, "900 K": 29}, "doping_at_that_power_factor_per_cm3": {"300 K": 1e+21, "600 K": 1e+21, "900 K": 1e+21}, "seebeck_coefficient_at_that_power_factor_microvolt_per_K": {"300 K": 256, "600 K": 295, "900 K": 318}, "gap_of_these_bands_eV": 2.34}, "ground_state": {"method": "r²SCAN+rVV10", "program": "dft", "energy_above_hull_meV_per_atom": 0, "magnetic_order": "none"}, "notes_on_the_results": {"notes": ["The holes are so heavy that they may hop rather than move in bands, which the calculation assumes.", "The bands have a gap of 2.34 eV, against a gap of 2.34 eV without spin–orbit coupling.", "Within 0.3 eV of their top, the valence bands have maxima at R (one valley), at R (2 valleys, 0.01 eV lower), at Γ (one valley, 0.02 eV lower), at a point near k = (0.08, 0.12, 0.5) (one valley, 0.12 eV lower) and further off at other points. Here k is in the reciprocal axes of the conventional cell. Valleys with a barrier of under 15 meV between them count as one.", "The highest power factor is sought among the dopings of 10¹⁷ to 10²¹ per cm³ that give the coefficient the carriers' own sign, and leave the Fermi level within 0.5 eV of the gap. At 300, 600 and 900 K it is still rising at one of those limits."]}, "run_times": {"this_property": ["r²SCAN single point, 2 runs (14 atoms): 7 s (54 k-points) and 11 s (216 k-points) on 4 vCPUs (AMD EPYC).", "r²SCAN single point with band energies, 3 runs (14 atoms, 54 k-points): from 5 s (bands at 18 k-points) to 10 s (bands at 68 k-points) on 4 vCPUs (Intel Xeon), summing to 24 s.", "r²SCAN+SOC single point with band energies, 2 runs (14 atoms, 54 k-points): 10 s (bands at 39 k-points) and 19 s (bands at 134 k-points) on 16 vCPUs (AMD EPYC).", "BoltzTraP2, band interpolation and Boltzmann transport (14 atoms, 12 bands, 133 irreducible k-points): 5 s on 4 vCPUs (AMD EPYC).", "BoltzTraP2, band interpolation and search for valleys (14 atoms, 12 bands, 133 irreducible k-points): 2 s on 4 vCPUs (AMD EPYC).", "Together these used 11 vCPU-minutes."]}}